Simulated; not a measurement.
{"formula": "BaAuGa2Sn", "space_group": "Imm2", "property": "Bader charges", "method": {"name": "r²SCAN, with Bader's analysis of the density", "program": "our DFT code", "known_error": "In our tests on over 100 crystals, our DFT code's and VASP's mean charges of an element differed by 0.01 e in the median, and by about 0.3 e at most, in perchlorates, where our DFT code's match a calculation with all the electrons."}, "notes": ["Sites are numbered by element in the order of the structure's list, and are given only where an element's atoms differ by 0.05 e or more.", "A Bader charge is not an oxidation state: in a salt it's usually smaller, and in an alloy it also counts how the atoms share the space.", "Our own script averages the atoms' charges, and gives any maximum of the density on a bond between two like atoms of a non-metal or metalloid to those atoms.", "Electrons between the atoms, as in an electride, count as an atom's unless the density has a maximum there.", "The values leave out spin–orbit coupling."], "structure": {"cell": {"a": 4.594, "b": 4.767, "c": 11.188}, "sites": [["Ba", "2a", 0, 0, 0], ["Au", "2a", 0, 0, 0.373], ["Ga", "2a", 0, 0, 0.604], ["Ga", "2b", 0, 0.5, 0.7462], ["Sn", "2b", 0, 0.5, 0.2471]], "relaxed_in": "r²SCAN", "starting_structure": "a calculated one from the Alexandria database"}, "values": {"mean_charges_e": {"Ba": 1.27, "Au": -1.11, "Ga": -0.07, "Sn": -0.02}, "charges_of_unlike_sites_e": {"Ga1": -0.16, "Ga2": 0.02}, "mean_basin_volumes_Å3": {"Ba": 26.5, "Au": 28.0, "Ga": 21.0, "Sn": 25.9}}, "ground_state": {"method": "r²SCAN", "program": "our DFT code", "energy_above_hull_meV_per_atom": 11, "magnetic_order": "none"}, "notes_on_the_results": {"notes": ["The remaining notes are on the crystal's structure and ground state.", "The crystal lies 11 meV per atom above another structure of this formula, one built by analogy with a form of BaAuIn₂Sn, in space group I4mm."]}, "run_times": {"this_property": ["Our DFT code, r²SCAN single point with Bader charges (5 atoms, 864 k-points): 55 s on 4 vCPUs (AMD EPYC)."]}}